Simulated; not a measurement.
{"formula": "BaZrTeO6", "space_group": "P-31c", "property": "elastic stiffness", "method": {"name": "r²SCAN, from the stresses under strains of about 1% with the atoms relaxed, at 0 K", "program": "dft", "known_error": "In our tests of r²SCAN on semiconductors and insulators without moments, the bulk modulus was typically 6% from the measured one (167 crystals), and the shear modulus 4%, mostly too high (57)."}, "notes": ["The constants are the independent ones, in Voigt's notation, with x along a and y in the plane of a and b.", "The first three moduli are a polycrystal's, as Hill's means of Reuss's and Voigt's bounds, and they give the sound speeds and the Debye temperature. The hydrostatic bulk modulus is a single crystal's, in the limit of zero pressure. The minimum conductivity is Cahill's estimate of what vibrations alone would carry in the same solid fully disordered, at high temperature, and isn't the crystal's.", "An elastically stable crystal can still have unstable vibrations.", "The values leave out spin–orbit coupling.", "The remaining notes are on the crystal's structure and ground state.", "The gap in r²SCAN is typically 20 to 30% too narrow, by our tests."], "values": {"bulk_modulus_GPa": 89.3, "shear_modulus_GPa": 38.0, "young_modulus_GPa": 99.8, "poisson_ratio": 0.31, "elastically_stable": true, "elastic_constants_GPa": {"C11": 197, "C12": 104, "C13": 49.8, "C33": 91.6, "C44": 33.7, "C15": 14.6}, "density_g_per_cm3": 5.15, "hydrostatic_bulk_modulus_GPa": 79.3, "bulk_modulus_bounds_GPa": [79.3, 99.2], "shear_modulus_bounds_GPa": [34.4, 41.5], "universal_anisotropy_index": 1.3, "bulk_over_shear_modulus": 2.35, "young_moduli_along_x_y_z_GPa": [121, 121, 75.1], "linear_compressibilities_along_x_y_z_per_TPa": [1.85, 1.85, 8.91], "longitudinal_sound_speed_km_per_s": 5.21, "transverse_sound_speed_km_per_s": 2.72, "mean_sound_speed_km_per_s": 3.04, "debye_temperature_K": 358, "minimum_lattice_thermal_conductivity_W_per_m_K": 0.92}, "structure": {"cell": {"a": 5.452, "c": 11.33}, "sites": [["Ba", "2b", 0, 0, 0], ["Zr", "2c", "1/3", "2/3", 0.25], ["Te", "2d", "2/3", "1/3", 0.25], ["O", "12i", 0.0236, 0.3977, 0.6527]], "relaxed_in": "r²SCAN", "starting_structure": "a calculated one from the Alexandria database"}, "ground_state": {"method": "r²SCAN", "program": "dft", "energy_above_hull_meV_per_atom": 12, "magnetic_order": "none"}, "run_times": {"this_property": ["r²SCAN relaxation in a fixed cell for the elastic constants, 5 runs (18 atoms, 75 k-points): from 7 s (1 step) to 23 s (6 steps) on 16 vCPUs (AMD EPYC), summing to 75 s."]}}